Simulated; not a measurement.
{"formula": "Th7Ru3", "space_group": "P6_3mc", "property": "plasma frequency and Fermi velocity", "method": {"name": "r²SCAN", "program": "The DFT code and BoltzTraP2 26.3.1", "known_error": "In our tests on 28 metals, its plasma frequencies missed the measured ones by 13% in the median and were mostly too high, most of all in the magnets Fe and FeSn, at 1.7 and 2.6 times the measured."}, "notes": ["BoltzTraP2 interpolated the bands from 1575 irreducible k-points. The sums over the Fermi surface are at 300 K, without spin–orbit coupling. The plasma frequency is Drude's, unscreened. All electrons are taken to have one mean free path λ, which isn't calculated. Correlations that make electrons heavier are left out."], "caution": "The crystal's structure or ground state is in some doubt; see the notes after the results.", "values": {"plasma_frequency_eV": 2.07, "rms_fermi_velocity_1e5_m_per_s": 2.18, "resistivity_times_mean_free_path_1e-16_ohm_m2": 27.1, "lowest_plasma_frequency_eV": 1.8, "highest_plasma_frequency_eV": 2.2, "resistivity_times_mean_free_path_along_best_axis_1e-16_ohm_m2": 24.6, "resistivity_times_mean_free_path_along_worst_axis_1e-16_ohm_m2": 33.7}, "structure": {"cell": {"a": 9.904, "c": 6.376}, "sites": [["Th", "2b", "1/3", "2/3", 0], ["Th", "6c", 0.1253, 0.8747, 0.2179], ["Th", "6c", 0.4595, 0.5405, 0.5134], ["Ru", "6c", 0.1856, 0.8144, 0.7556]], "relaxed_in": "r²SCAN", "starting_structure": "a calculated one from the Materials Project"}, "ground_state": {"method": "r²SCAN", "program": "dft", "energy_above_hull_meV_per_atom": 0, "magnetic_order": "none"}, "notes_on_the_results": {"notes": ["The plasma frequency is 2.20 eV in the ab plane and 1.80 along c, with a root mean square of 2.07. On their own k-mesh, these sums have 0.93 states per eV and atom at the Fermi level.", "The resistivity times λ is 24.6 × 10⁻¹⁶ Ω m² in the ab plane and 33.7 along c, with a harmonic mean of 27.1.", "The remaining notes are on the crystal's structure and ground state.", "Learned potentials relaxed some other structures of this formula and put them higher, and DFT didn't calculate them, so one may still be lower."]}, "run_times": {"this_property": ["r²SCAN single point with band energies, 13 runs (20 atoms, 96 k-points): from 28 s (bands at 25 k-points) to 3.1 min (bands at 600 k-points) on 16 vCPUs (AMD EPYC), summing to 29 min.", "BoltzTraP2, band interpolation and Boltzmann transport, 6 runs (20 atoms, 17 bands): from 4 s (25 irreducible k-points) to 35 s (1,575 irreducible k-points) on 4 vCPUs (AMD EPYC), summing to 66 s.", "Together these used 7.8 vCPU-hours."]}}